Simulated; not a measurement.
{"material": "amorphous Sn₄₂In₃₇Zn₂₁ oxide", "nominal_atomic_percent": {"In": 14.2, "O": 61.61, "Sn": 16.12, "Zn": 8.06}, "how_its_cells_were_made": "The learned potential PET-MAD-S 1.6 cooled 6 melts of about 99 atoms (starting temperature 3400 to 3700 K) at 75 to 230 K/ps, with its pressure corrected to DFT's, to 45% of their starting temperature, and then to 300 K in a few ps. VASP, in r²SCAN+rVV10 without spin, then relaxed each glass's atoms and volume at 0 K. Springs kept the hot anions from pairing. So fast a quench leaves more disorder than a real glass has, and the composition may really crystallise or unmix.", "cell": "Number 5 of 6. One cell's values scatter about the glass's.", "atoms_in_the_cell": {"In": 14, "O": 61, "Sn": 16, "Zn": 8}, "structure": {"method": "A learned potential's quench, last relaxed in r²SCAN+rVV10 by our DFT code.", "cubic_cell_side_angstrom": 10.866, "positions_angstrom": {"In": [[7.69, 2.18, 7.18], [5.05, 3.17, 8.87], [4.53, 4.39, 0.85], [0.54, 9.57, 10.18], [0.58, 7.76, 7.07], [9.27, 6.82, 8.97], [9.23, 4.82, 5.64], [8.77, 2.79, 3.13], [5.85, 5.43, 6.73], [3.35, 1.01, 3.07], [0.15, 4.03, 8.13], [7.5, 5.18, 0.28], [0.27, 0.14, 2.15], [1.51, 4.37, 3.1]], "O": [[0.07, 0.76, 6.02], [4.74, 2.53, 5.24], [10.63, 1.0, 0.28], [4.54, 10.26, 1.76], [7.67, 4.24, 4.15], [3.64, 7.84, 5.47], [4.27, 6.17, 10.32], [2.91, 1.54, 6.91], [7.26, 9.9, 1.84], [2.16, 0.08, 9.6], [6.31, 5.04, 2.0], [2.48, 5.28, 4.83], [7.31, 6.19, 9.28], [5.54, 7.48, 3.47], [10.42, 3.91, 4.09], [3.99, 10.59, 4.61], [9.31, 6.49, 0.22], [0.51, 5.96, 2.1], [10.25, 5.89, 7.26], [9.95, 1.11, 3.49], [9.31, 9.27, 10.43], [5.14, 0.74, 10.43], [0.88, 2.23, 8.89], [5.52, 7.26, 7.61], [5.14, 2.1, 2.44], [9.48, 3.17, 6.84], [0.41, 7.71, 9.16], [7.85, 1.68, 1.4], [1.18, 5.24, 9.9], [5.28, 5.21, 4.69], [0.98, 3.36, 1.16], [8.51, 7.17, 2.85], [6.82, 3.96, 7.71], [6.15, 3.68, 10.57], [4.08, 4.38, 7.4], [5.07, 9.96, 7.1], [10.43, 8.96, 2.01], [9.08, 8.38, 7.6], [10.65, 10.4, 8.42], [0.58, 8.1, 5.05], [8.69, 9.32, 4.68], [7.74, 1.73, 4.89], [6.64, 7.57, 0.67], [2.03, 8.37, 0.27], [9.06, 3.89, 1.31], [5.7, 1.51, 7.73], [8.22, 1.23, 9.26], [8.07, 0.05, 6.92], [9.66, 3.94, 9.8], [1.21, 3.6, 6.45], [2.71, 7.98, 3.1], [2.1, 9.6, 6.84], [7.68, 6.4, 5.58], [2.22, 0.76, 1.3], [1.57, 10.65, 3.67], [2.24, 2.61, 4.07], [6.91, 9.3, 9.25], [2.52, 6.99, 7.82], [4.14, 8.74, 9.44], [3.37, 5.19, 2.32], [3.45, 3.11, 10.36]], "Sn": [[1.79, 2.02, 10.66], [3.07, 3.59, 5.86], [9.06, 2.22, 10.75], [4.6, 0.77, 6.18], [6.96, 6.08, 3.6], [2.35, 9.2, 4.7], [2.4, 6.85, 9.8], [6.11, 0.69, 1.29], [9.12, 0.29, 5.19], [1.3, 0.59, 7.66], [5.84, 7.55, 9.65], [8.49, 8.39, 1.19], [3.87, 8.42, 7.36], [8.66, 10.13, 8.67], [10.7, 4.94, 0.54], [3.81, 6.46, 3.89]], "Zn": [[5.9, 3.25, 3.89], [3.59, 10.22, 10.86], [5.68, 10.71, 8.85], [9.97, 8.13, 3.82], [1.25, 7.7, 1.92], [7.97, 8.23, 6.07], [0.43, 2.4, 5.08], [5.62, 8.75, 2.11]]}}, "density": {"method": "The volume that VASP's r²SCAN+rVV10 gave after the learned potential's quench.", "known_error": "It was 4% from the measured density (root mean square) in 45 oxide glasses and dense films.", "g_per_cm3": 6.48}, "thermal_conductivity": {"method": "Calculated by the harmonic theory of Allen and Feldman, in r²SCAN+rVV10 without spin, by our plane-wave PAW DFT code. That relaxed the cell's atoms again at its volume, to 0.003 eV/Å, and found its force constants by perturbation theory, at 500 eV and Γ. They were interpolated to 4×4×4 wavevectors, with the long-ranged forces of the Born charges. A mode's diffusivity sums its couplings to the others by the heat flux, and we gave that sum's delta function a Gaussian's standard deviation of 1.1 meV, which is four spacings of the lower half of the modes. The modes have Bose–Einstein statistics, and the structure is frozen at every temperature. Anharmonicity, the long free paths of sound waves, any electrons' heat and a film's interfaces are left out.", "known_error": "It usually reads low, and it failed its check on films. For about 55 bulk oxide glasses at room temperature, it gave a median 0.8 of the measured value, and 0.65 to 1.1 for eight in ten. About a quarter of those were measured as diffusivities, which we multiplied by our own heat capacities. For 19 oxide and nitride films the median was 0.8 too, but that range was 0.5 to 1.6, and it predicted the changes between one laboratory's films no better than assuming none. In–Zn and In–Ga–Zn oxides read 0.45 to 0.75, and no oxide of Hf or Zr could be checked. Other temperatures are nearly unchecked, and the cold values can be much lower still, as Si₃N₄'s was at 100 K.", "cautions": ["Some of these results are doubtful; see the notes after them."], "at_300_k_w_per_m_k": 0.766, "along_x_y_and_z_at_300_k_w_per_m_k": [0.768, 0.723, 0.806], "by_temperature_w_per_m_k": {"100 K": 0.425, "150 K": 0.561, "200 K": 0.655, "250 K": 0.72, "300 K": 0.766, "400 K": 0.821, "500 K": 0.851, "600 K": 0.868}, "notes_on_the_results": {"cautions": ["In this cell, the Bragg reflections are near or over our limit for a glass, so there may be some crystalline order."]}}, "dielectric_response": {"method": "Perturbation theory in r²SCAN+rVV10 by our DFT code, on a shifted 2×2×2 mesh, with the ions' part from the harmonic modes at Γ. One soft mode can dominate that part in a cell.", "known_error": "These weren't themselves checked against measurements. In 356 oxide cells both constants were a median 2% above those of a method in VASP, whose static constant erred by about 25% against measured oxides. That one was 1.6 to 1.8 times too high for five of nine films with much La or Zr, and only 0.4 to 0.6 of the four highest measured constants, those of Nb₂O₅, SrTa₂O₆, LaLuO₃ and a bismuth borate.", "electronic_dielectric_constant": 4.3, "static_dielectric_constant": 17.1, "mean_born_charges_e": {"In": 3.28, "O": -2.09, "Sn": 4.01, "Zn": 2.18}}, "notes_on_the_results": {"remarks": ["1 of the 6 melts showed Bragg peaks at first, and ended amorphous only when cooled again, faster."]}, "run_times": ["r²SCAN+rVV10 relaxation, perturbation theory with a field and Allen–Feldman sums in our DFT code (99 atoms): 603 s on 16 vCPUs (AMD EPYC)."]}